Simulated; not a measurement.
{"formula": "CrS2", "space_group": "R3m", "property": "surface energy and band edges", "of": {"face": "(0 0 0 1)", "terminations": ["S, with Cr at 1.45 Å beneath it as cut", "S, with Cr at 1.45 Å beneath it as cut"]}, "method": {"name": "r²SCAN+rVV10 on a slab, with HSE06 for the band edges that are marked so", "program": "dft", "known_error": "Magnets with a gap are untested, and on ten faces of other crystals ionisation energies were on average 0.8 eV too low in r²SCAN and 0.4 eV off in HSE06, and up to 1.7 and 1.1 too low."}, "notes": ["The slab was started in the crystal's magnetic order, and no other was tried at the face.", "Layers, chains or molecules can stay where they began, with forces under the limit, so the outer atoms' moves are unsure.", "The moments are sizes, for each element's outermost atoms, however deep those lie. Each is within a sphere whose radius is about 0.4 of its atom's shortest bond, so a change in that bond at the face changes the value by that alone.", "The cut breaks no bond between nearest neighbours.", "The slab's two sides end in the same planes, but their atoms may lie differently, so its energy and stress are their means, and any pair of numbers has one for each.", "The slab's atoms weren't shaken in DFT, so any distortion that orders the orbitals at the face may have been missed. In our tests with a U on six faces whose ions have a choice of orbitals, shaking lowered two surface energies, by 12 and 23%.", "The slab is bare and stoichiometric. A learned potential (PET-OMat) chose its cut, and r²SCAN+rVV10 relaxed it from the crystal's own positions, with its middle held. A reconstruction may have been missed.", "The remaining notes are on the crystal's structure and ground state.", "Without a U, the gap in r²SCAN+rVV10 of a compound with moments on an open d shell can be several times too narrow.", "r²SCAN+rVV10 can choose the wrong magnetic order, or give one to a crystal that really has none."], "caution": "The crystal's structure or ground state is in some doubt; see the notes after the results.", "structure": {"cell": {"a": 3.111, "c": 18.145}, "sites": [["Cr", "3a", 0, 0, 0], ["S", "3a", 0, 0, 0.2533], ["S", "3a", 0, 0, 0.4134]], "relaxed_in": "r²SCAN+rVV10", "starting_structure": "a calculated one from the Alexandria database", "slab": {"atoms": 36, "thickness_A": 18.1, "surface_cell": {"a": 5.37, "b": 6.25, "gamma": 90.0}}}, "values": {"mean_surface_energy_J_per_m2": 0.19, "cleavage_energy_meV_per_A2": 23.8, "ionisation_energy_eV": [6.34, 6.24], "electron_affinity_eV": [5.66, 5.56], "ionisation_energy_hse06_eV": [6.88, 6.78], "electron_affinity_hse06_eV": [5.84, 5.74], "mean_tensile_surface_stress_averaged_over_directions_N_per_m": 0.1, "outer_atoms_move_out_from_slab_middle_A": [{"S": 0.0}, {"S": 0.0}], "moment_within_spheres_of_topmost_atoms_μB": [{"Cr": 1.55}, {"Cr": 1.54}], "their_moment_within_spheres_in_the_crystal_μB": [{"Cr": 1.53}, {"Cr": 1.53}]}, "ground_state": {"method": "r²SCAN+rVV10", "program": "dft", "energy_above_hull_meV_per_atom": 177, "magnetic_order": "antiferromagnetic"}, "notes_on_the_results": {"notes": ["The remaining notes are on the crystal's structure and ground state.", "Another structure of this formula, one from the Materials Project in space group P-3m1, lies 56 meV per atom below the crystal.", "A non-collinear magnetic order, of which none was calculated, is likely to be lower.", "In its magnetic order, a distortion strains the crystal by up to 0.4%, which is averaged out in the structure that is given."]}, "run_times": {"this_property": ["The learned potential PET-OMat, first guess at the structure, which DFT may not use (12 atoms): 13 s on 4 vCPUs (AMD EPYC).", "The learned potential PET-OMat, screening and relaxations of candidate slabs (at most 96 atoms, 12 faces): 3.8 min on 16 vCPUs (AMD EPYC).", "r²SCAN+rVV10 single point, 5 runs (spin-polarised): from 15 s (12 atoms, 180 k-points) to 74 s (36 atoms, 30 k-points, cell with vacuum) on 16 vCPUs, summing to 3.0 min.", "r²SCAN+rVV10 relaxation in a fixed cell, 2 runs (20 k-points, spin-polarised, cell with vacuum): 20 s (24 atoms, 3 steps) and 66 s (36 atoms, 2 steps) on 16 vCPUs (Intel Xeon).", "r²SCAN+rVV10 single point with band energies, 2 runs (spin-polarised): 11 s (12 atoms, 100 k-points, bands at 1 k-point) and 91 s (36 atoms, 30 k-points, bands at 22 k-points, cell with vacuum) on 16 vCPUs (Intel Xeon).", "r²SCAN+rVV10 single point with band energies (12 atoms, 48 k-points, bands at 1 k-point, spin-polarised): 36 s on 4 vCPUs (Intel Xeon).", "HSE06 single point with band energies (12 atoms, 48 k-points, bands at 4 k-points, spin-polarised): 79 s on 16 vCPUs (AMD EPYC).", "PBEsol+U single point, 4 runs (12 atoms, 15 k-points, spin-polarised): 9 to 11 s each on 4 vCPUs (AMD EPYC), summing to 40 s.", "PBEsol+U search for the lowest filling of the orbitals (12 atoms, 15 k-points, spin-polarised, light settings): 9 s on 4 vCPUs (AMD EPYC).", "HSE06 single point (12 atoms, 48 k-points, spin-polarised): 3.8 min on 16 vCPUs (AMD EPYC).", "HSE06 single point (24 atoms, 9 k-points, spin-polarised, cell with vacuum): 2.3 min on 16 vCPUs (Intel Xeon).", "Together these used 4.7 vCPU-hours."]}}